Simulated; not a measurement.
{"formula": "Na3Li3V2F12", "space_group": "R-3c", "property": "refractive index and optical absorption", "method": {"name": "r²SCAN+U by independent particles, moved to HSE06's gap, without excitons, local fields, phonons or spin–orbit coupling", "program": "dft", "known_error": "We have no test on magnets, and in our tests on 54 other crystals with direct gaps over 1.2 eV, it missed the refractive index measured below the gap by 3% on average."}, "notes": ["In a magnet one shift for all transitions is crude, and those within an ion's own shell, which colour many such crystals, are missing.", "The onsets share the error of HSE06's gap. In our tests on 44 magnetic insulators of 3d metals, HSE06 missed the measured gap, mostly an edge of absorption, by 0.7 eV on average, and was usually too wide.", "The remaining notes are on the crystal's structure and ground state.", "In our tests on five chlorides and bromides, the gap in r²SCAN with a U was up to 1.5 eV too narrow. We have tested no fluoride, whose gap may be several eV too narrow.", "r²SCAN+U can choose the wrong magnetic order, or give one to a crystal that really has none.", "With a U, an order of the d orbitals can distort a crystal far more than it really does."], "caution": "The crystal's structure or ground state is in some doubt; see the notes after the results.", "structure": {"cell": {"a": 17.412, "c": 10.673}, "sites": [["Na", "18e", 0.1249, 0, 0.25], ["Na", "18e", 0.6238, 0, 0.25], ["Li", "36f", 0.0418, 0.2083, 0.5835], ["V", "6b", 0, 0, 0], ["V", "18d", 0.5, 0, 0], ["F", "36f", 0.0049, 0.0908, 0.6113], ["F", "36f", 0.0421, 0.2811, 0.8773], ["F", "36f", 0.0624, 0.2411, 0.4178], ["F", "36f", 0.0712, 0.5251, 0.8485]], "relaxed_in": "r²SCAN+U (U = 1 eV on V)", "starting_structure": "a calculated one from the Materials Project"}, "values": {"refractive_index_at_long_wavelengths": 1.42, "electronic_permittivity": 2.01, "refractive_index_at_589_nm": 1.43, "abbe_number": 76, "onset_of_direct_absorption_at_1_per_μm_eV": 7.26, "onset_above_band_gap_eV": 3.61, "onset_of_direct_absorption_at_10_per_μm_eV": 7.49, "direct_absorption_at_589_nm_per_μm": 0, "efficiency_of_an_ideal_solar_cell_0.5_μm_thick_by_direct_absorption_percent": 0.1}, "ground_state": {"method": "r²SCAN+U", "program": "dft", "energy_above_hull_meV_per_atom": 0, "magnetic_order": "ferromagnetic", "kind_of_order_is_decided_in_this_method": false}, "notes_on_the_results": {"notes": ["Every transition is moved up by 1.81 eV, which makes the least direct gap 3.65 eV, as in HSE06. That is also its band gap.", "The transition across r²SCAN+U's least direct gap, at Γ, is forbidden or nearly so: its Kane energy 2|p|²/m is under 0.01 eV. No transition at that point up to 3.0 eV higher has a mean Kane energy of 1 eV.", "Direct absorption that is under 1 per μm, but can still matter in a thick piece, begins at the least direct gap of 3.65 eV.", "The polarisations' onsets lie close together: their spread, from where one reaches 1 per μm to where all do, is 0.04 eV.", "Up to 11 eV, the mean ε₂, smoothed by 0.1 eV, has peaks of 0.54 at 7.8 eV, 0.52 at 9.0 eV and 2.1 at 10.2 eV.", "The remaining notes are on the crystal's structure and ground state.", "The crystal's structure is within 0.1 Å of space group Ia-3d.", "The crystal's relaxation began in space group Ia-3d with 80 atoms in the primitive cell, and didn't keep that symmetry.", "The magnetic order is undecided, since the lowest states are too close to rank with confidence."]}, "run_times": {"this_property": ["HSE06 single point (80 atoms, 8 k-points, spin-polarised): 4.7 min on 32 vCPUs (Intel Xeon).", "r²SCAN+U single point with independent-particle optics (80 atoms, 48 k-points, 552 bands, k·p interpolation between the k-points, spin-polarised): 9.8 min on 16 vCPUs (Intel Xeon).", "r²SCAN+U single point with independent-particle optics (80 atoms, 48 k-points, 1 k-point for the optics, 147 empty bands, spin-polarised): 13 min on 16 vCPUs (Intel Xeon).", "Together these used 8.5 vCPU-hours."]}}